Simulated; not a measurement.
{"formula": "Sr2ZnTiS5", "space_group": "Cmc2_1", "property": "electric field gradients and quadrupole couplings", "method": {"name": "r²SCAN", "program": "dft", "known_error": "In our tests on 74 crystals, 83 quadrupole couplings of various elements lay typically 10% from the measured ones, and within 25% four times in five, though small ones can be far off."}, "notes": ["The gradients are for atoms at rest. Vzz is the tensor's principal value of largest size. A coupling is the size of eQVzz/h, for the isotope's tabulated quadrupole moment Q (Stone, IAEA, INDC(NDS)-0833, 2021). A site's number counts its element's sites in the structure's order."], "caution": "Some of these results are doubtful; see the notes after them.", "structure": {"cell": {"a": 3.819, "b": 17.134, "c": 12.116}, "sites": [["Sr", "4a", 0, 0.1098, 0], ["Sr", "4a", 0, 0.1277, 0.38], ["Zn", "4a", 0, 0.4404, 0.2387], ["Ti", "4a", 0, 0.2139, 0.6689], ["S", "4a", 0, 0.0677, 0.6341], ["S", "4a", 0, 0.2829, 0.0357], ["S", "4a", 0, 0.3015, 0.3066], ["S", "4a", 0, 0.3501, 0.6837], ["S", "4a", 0, 0.4998, 0.4037]], "relaxed_in": "r²SCAN", "starting_structure": "a calculated one from the Alexandria database"}, "values": {"sites": {"Sr1": {"Vzz_1e21_V_per_m2": -6.72, "asymmetry": 0.81, "isotope": "87Sr", "quadrupole_coupling_size_MHz": 49.6, "highest_NQR_line_MHz": 7.81}, "Sr2": {"Vzz_1e21_V_per_m2": 2.47, "asymmetry": 0.96, "isotope": "87Sr", "quadrupole_coupling_size_MHz": 18.2, "highest_NQR_line_MHz": 2.79}, "Zn": {"Vzz_1e21_V_per_m2": 8.25, "asymmetry": 0.34, "Vzz_axis": "at 84° to its shortest bond (to S)", "isotope": "67Zn", "quadrupole_coupling_size_MHz": 24.3, "highest_NQR_line_MHz": 7.14}, "Ti": {"Vzz_1e21_V_per_m2": -4.08, "asymmetry": 0.37, "isotope": "49Ti", "quadrupole_coupling_size_MHz": 24.4, "highest_NQR_line_MHz": 5.15}, "S1": {"Vzz_1e21_V_per_m2": 3.18, "asymmetry": 0.65, "isotope": "33S", "quadrupole_coupling_size_MHz": 5.33, "highest_NQR_line_MHz": 2.85}, "S2": {"Vzz_1e21_V_per_m2": -6.26, "asymmetry": 0.46, "isotope": "33S", "quadrupole_coupling_size_MHz": 10.5, "highest_NQR_line_MHz": 5.44}, "S3": {"Vzz_1e21_V_per_m2": 2.95, "asymmetry": 0.66, "isotope": "33S", "quadrupole_coupling_size_MHz": 4.95, "highest_NQR_line_MHz": 2.65}, "S4": {"Vzz_1e21_V_per_m2": -1.66, "asymmetry": 0.28, "isotope": "33S", "quadrupole_coupling_size_MHz": 2.78, "highest_NQR_line_MHz": 1.41}, "S5": {"Vzz_1e21_V_per_m2": 6.84, "asymmetry": 0.45, "isotope": "33S", "quadrupole_coupling_size_MHz": 11.5, "highest_NQR_line_MHz": 5.93}}}, "ground_state": {"method": "r²SCAN", "program": "dft", "energy_above_hull_meV_per_atom": 50, "magnetic_order": "none"}, "notes_on_the_results": {"notes": ["Where the asymmetry is near 1, Vzz's sign and axis say little.", "The remaining notes are on the crystal's structure and ground state.", "At its size, the gap in r²SCAN is typically 20 to 40% too narrow, by our tests, and can be under half the real one."]}, "run_times": {"this_property": ["r²SCAN single point with electric field gradients (18 atoms, 120 k-points): 39 s on 4 vCPUs (AMD EPYC)."]}}